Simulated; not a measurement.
{"formula": "YNbRh2Bi2", "space_group": "Pmn2_1", "property": "elastic stiffness", "method": {"name": "r²SCAN, from the stresses under strains of about 1% with the atoms relaxed, at 0 K", "program": "dft", "known_error": "In our tests of r²SCAN on semiconductors and insulators without moments, the bulk modulus was typically 6% from the measured one (167 crystals), and the shear modulus 4%, mostly too high (57)."}, "notes": ["The constants are the independent ones, in Voigt's notation, with x along a and y in the plane of a and b.", "The first three moduli are a polycrystal's, as Hill's means of Reuss's and Voigt's bounds, and they give the sound speeds and the Debye temperature. The hydrostatic bulk modulus is a single crystal's, in the limit of zero pressure. The minimum conductivity is Cahill's estimate of what vibrations alone would carry in the same solid fully disordered, at high temperature, and isn't the crystal's.", "An elastically stable crystal can still have unstable vibrations.", "The values leave out spin–orbit coupling."], "caution": "The crystal's structure or ground state is in some doubt; see the notes after the results.", "structure": {"cell": {"a": 4.57, "b": 9.1, "c": 6.447}, "sites": [["Y", "2a", 0, 0.1251, 0], ["Nb", "2a", 0, 0.6208, 0.0246], ["Rh", "2a", 0, 0.3917, 0.2824], ["Rh", "2a", 0, 0.8485, 0.237], ["Bi", "2a", 0, 0.1264, 0.4957], ["Bi", "2a", 0, 0.6258, 0.535]], "relaxed_in": "r²SCAN", "starting_structure": "a calculated one from the Open Quantum Materials Database"}, "values": {"bulk_modulus_GPa": 117, "shear_modulus_GPa": 51.0, "young_modulus_GPa": 133, "poisson_ratio": 0.31, "elastically_stable": true, "elastic_constants_GPa": {"C11": 188, "C12": 84.8, "C13": 80.5, "C22": 179, "C23": 79.5, "C33": 195, "C44": 49.9, "C55": 48.6, "C66": 51.0}, "density_g_per_cm3": 9.98, "hydrostatic_bulk_modulus_GPa": 117, "bulk_modulus_bounds_GPa": [117, 117], "shear_modulus_bounds_GPa": [50.9, 51.0], "universal_anisotropy_index": 0.02, "bulk_over_shear_modulus": 2.29, "young_moduli_along_x_y_z_GPa": [136, 129, 148], "linear_compressibilities_along_x_y_z_per_TPa": [2.77, 3.07, 2.73], "longitudinal_sound_speed_km_per_s": 4.3, "transverse_sound_speed_km_per_s": 2.26, "mean_sound_speed_km_per_s": 2.53, "debye_temperature_K": 267, "minimum_lattice_thermal_conductivity_W_per_m_K": 0.62}, "ground_state": {"method": "r²SCAN", "program": "dft", "energy_above_hull_meV_per_atom": 0, "magnetic_order": "none"}, "notes_on_the_results": {"notes": ["The remaining notes are on the crystal's structure and ground state.", "Spin–orbit coupling narrows the gap in r²SCAN little, if at all. In our tests on such compounds of Pb, Bi or Po, that gap was typically 20 to 30% narrower than HSE06's, which may itself be too wide."]}, "run_times": {"this_property": ["r²SCAN relaxation in a fixed cell for the elastic constants, 7 runs (12 atoms, 210 k-points): from 28 s to 46 s (both of those: 4 steps) on 16 vCPUs (AMD EPYC), summing to 4.5 min."]}}